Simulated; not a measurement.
{"formula": "Na3CeHo2S6", "space_group": "C2/m", "property": "effective masses", "method": {"name": "r²SCAN without spin–orbit coupling or phonons, as the bare bands' conductivity masses, averaged over each edge's carriers at 300 K", "program": "Our DFT code and BoltzTraP2 26.3.1", "known_error": "We have no test on magnets or on bands as narrow as its holes', whose masses depend strongly on the functional, and whose real carriers often hop as small polarons."}, "notes": ["A carrier's mass is the harmonic mean over directions.", "The distance to the next band is the least at one k-point, among the states within 0.1 eV of the edge.", "Real 4f levels, which are left out, can lie within the gap, and then take the place of a band edge.", "The moments are held in their order, which a real crystal may have lost at 300 K. Another order, even of nearly the same energy, can halve or double a heavy mass.", "Values are capped at 50 mₑ. A heavier mass is only rough, and the interpolation's noise can make it far too light.", "The remaining notes are on the crystal's structure and ground state.", "Ho is calculated as trivalent, with its 4f electrons held in the core, so their moment and levels are left out. Its PAW file is pslibrary's, regenerated with an added f projector that was set by agreement with VASP.", "r²SCAN leaves the 4f electron of trivalent Ce at the Fermi level, which can make an insulator a metal. A partly filled 4f shell has several states in r²SCAN, and a calculation can end in one that is up to 0.1 eV per atom above the lowest.", "r²SCAN can choose the wrong magnetic order, or give one to a crystal that really has none."], "caution": "Some of these results are doubtful; see the notes after them.", "structure": {"cell": {"a": 6.968, "b": 12.071, "c": 7.014, "beta": 109.37}, "sites": [["Na", "2a", 0, 0, 0], ["Na", "4g", 0, 0.3338, 0], ["Ce", "2d", 0, 0.5, 0.5], ["Ho", "4h", 0, 0.1668, 0.5], ["S", "4i", 0.2321, 0, 0.7302], ["S", "8j", 0.2488, 0.3277, 0.729]], "relaxed_in": "r²SCAN", "starting_structure": "a calculated one from the Alexandria database"}, "values": {"electron_mass_mₑ": 0.8, "electron_masses_by_direction_mₑ": {"along b": 0.77, "at 6° from the normal to the bc plane": 0.79, "at 6° from c": 0.85}, "electron_density_of_states_mass_mₑ": 1.7, "effective_density_of_conduction_states_at_300_K_per_cm3": 5.4e+19, "distance_to_the_next_conduction_band_of_its_spin_eV": 0.09, "hole_mass_mₑ": "over 50", "hole_masses_by_direction_mₑ": {"along b": "over 50", "along a": "over 50", "normal to the ab plane": "over 50"}, "hole_density_of_states_mass_mₑ": 23, "effective_density_of_valence_states_at_300_K_per_cm3": 2.9e+21, "distance_to_the_next_valence_band_of_its_spin_eV": 1.99}, "ground_state": {"method": "r²SCAN", "program": "our DFT code", "energy_above_hull_meV_per_atom": 6, "magnetic_order_without_the_4f_moments_of_Ho": "antiferromagnetic"}, "notes_on_the_results": {"notes": ["Holes: 690 mₑ along b, 720 along a and 21000 normal to the ab plane, with a harmonic mean of 1000. Their density-of-states mass, with all bands and valleys, is 23.5 mₑ. At the edge's own wavevector, the next band of its spin lies 1.99 eV lower. Among the states within 0.1 eV of the edge, that vertical distance is no smaller.", "The gap of these bands, 0.84 eV, is well under HSE06's, 2.94, so their edges may be other states than the real ones, or have other shapes.", "The conduction band may be cerium's 4f, which r²SCAN misplaces.", "The magnetic cell is twice as large as the crystal's primitive cell. That folds the bands, so the next band can be the same one, brought from another wavevector.", "The remaining notes are on the crystal's structure and ground state.", "Beside the open 4f shell of trivalent Ce, the gap in r²SCAN usually opens at the 4f levels, and one of this size was typically a third of HSE06's in our tests."]}, "run_times": {"this_property": ["Our DFT code, r²SCAN single point with band energies, 5 runs (24 atoms, 80 k-points, spin-polarised): from 44 s (bands at 34 k-points) to 2.8 min (bands at 259 k-points) on 16 vCPUs, summing to 9.6 min.", "BoltzTraP2, band interpolation and Boltzmann transport (24 atoms, 14 bands, 429 irreducible k-points): 8 s on 4 vCPUs (AMD EPYC).", "Together these used 2.6 vCPU-hours."]}}